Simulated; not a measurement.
{"property": "capture of carriers at a defect's level", "host": "α-Al₂O₃", "formula": "Al2O3", "space_group": "R-3c", "defect": "Si on a site of Al next to an interstitial O", "symbol": "Si_Al–O_i", "level": "(0/-1)", "series": ["Capture at the levels of Si_Al–O_i in α-Al₂O₃", "Capture at the (0/-1) level of Si_Al in α-Al₂O₃, alone and with a neighbouring defect", "Capture at the (0/-1) level of O_i in α-Al₂O₃, alone and with a neighbouring defect"], "method": "Every value is calculated by DFT, and not measured, in our plane-wave PAW DFT code. Each is under its method's name: the screened hybrid HSE06; DD-r²SCAN, which is r²SCAN with a share of 1/ε∞ = 0.322 of unscreened exact exchange; the middle-range hybrid HISS; or plain r²SCAN, whose gap is too narrow. The cell has 190 sites, on r²SCAN's lattice, with one mean-value k-point and smooth cutoffs centred on 510 eV (HSE06 and HISS) and 540 eV (DD-r²SCAN and r²SCAN). Each charge's start came from a search of many sites, shapes and spins in r²SCAN and HSE06, on an earlier build. HSE06 relaxed those starts. To find two states that a downhill path joins, one charge's structure is then given the other charge and relaxed. Each method relaxed both states at those spins, and followed each along the line through the minima, with closed shells kept unpolarised. Lower electronic states were searched for at both minima's structures, and not at the other points. The points take a looser SCF tolerance than the default, which moved a test's energy by under 0.2 meV. Where the carrier leaves its orbital on the defect, the difference of the two curves is extended as a straight line. Levels have Kumagai and Oba's correction (Phys. Rev. B 89, 195205), and count from that method's own band edges. The ions beyond the cell are added, as a second vibration that a point charge displaces, to the relaxation energies, Huang–Rhys factors, light, barriers and cross-sections. Cross-sections follow Alkauskas, Yan and Van de Walle (Phys. Rev. B 90, 075202), on each method's anharmonic curves. All take HSE06's electron–phonon coupling with the bands within 26 meV of the edge, uncorrected for the cell's charge, and a point charge's Sommerfeld factor at HSE06's harmonic mean mass. That analysis is by our own code. There is no spin–orbit coupling, dispersion term, vibrational entropy or narrowing of the gap by vibrations.", "lab_check": {"result": "This kind missed most of the marks that were set before it was compared with measurements. Only its levels passed. The figures are HSE06's, mostly for Si, Ge and GaN, and no gate oxide or silicon nitride was checked.", "levels": "Passed in HSE06 and DD-r²SCAN, and missed in the other two. 55 of 57 were found, and missed by 0.13 eV on average (10% of the gap), and by up to 0.67. DD-r²SCAN's missed by 0.13, HISS's by 0.18 and r²SCAN's by 0.28. Differences within a host missed by 0.14 eV, which is 90% of their mean size, though those over 0.2 eV had the right sign in 93% of pairs. The only three in oxides (Ga₂O₃ and ZnO) were all about 0.4 eV too shallow (34 to 71% of their depth). HSE06's gaps of GaN and AlN are 8% too narrow, and the other hybrids' 5 to 16% too wide. Oxides' gaps may be further off.", "relaxation_energies": "Missed. 20 were too large by 0.17 eV on average (53% of the measured mean), as an offset and not a factor, and the other hybrids' were larger still. In GaN about 0.07 eV of that comes from how the measured ones are defined. Changes within a host were good to 28%, and those over 0.1 eV had the right sign in 96% of pairs. Ten phonon energies were 37% too low, largely as they leave out the ions beyond the cell.", "light": "Missed. All 16 energies were too low, by 0.45 eV on average (17%; DD-r²SCAN's missed by 12% and HISS's by 11%) and by up to 1.3 in ZnO, though changes over 0.2 eV within a host all had the right sign. Ten widths in GaN were within 11% on average, but their order was unreliable.", "cross_sections": "Missed badly. 30 of 44 got a value. The 16 that release under three times their relaxation energy were off by a median factor of 10, and by up to 10⁵. The other 14 were off by a median factor of about 6,000, and by up to 10¹⁰ or more, nearly all too low, as were all 7 at attractive centres.", "barriers": "Missed. The cross-sections' own had a value for only 11, which missed by 0.02 eV on average, or as much as their size. Of the 16 classical barriers on the curves, 8 were under 0.1 eV, and the rest were 0.12 to 2.3 eV. So a high barrier or a small cross-section here doesn't show that the real capture is slow."}, "known_error": "A random sample, of 69 levels of 25 defects, was repeated in HSE06 in a cell about twice as large, at one k-point. In gaps over 2 eV the levels moved by 0.3% of the gap on average, the relaxation energies by 1.5% of their mean and the barriers by 5% of theirs. In narrower gaps those were 1.3%, 7% and 27%, the last mostly in a few cases. Cross-sections typically moved under twofold, but at worst by over 10⁵ (in Ge). By the later, fuller set of those repeats, about one in nine distances between the minima, and one in seven Huang–Rhys factors, moved by 10% or more. Searching 26 crossings in all coordinates changed their barriers by about 20% of their mean, and lowered 5 by over 0.1 eV. In a small cell, VASP's HSE06 repeated 172 sums of the two relaxation energies to 0.3% of their mean in the wider gaps, and to 0.5% in the narrower. In one more it ended in another electronic state, and was 55% higher. A barrier that rests on an extended curve is rough. Searching 61 defects again, with three times the random moves, found a lower state at 7 of their 183 stable charges (4%).", "definitions": "Q is the mass-weighted distance along the straight line from the higher charge's minimum (x = 0) to the lower's (x = 1). A charge's relaxation energy is its energy at the other's structure above its own minimum. Its phonon energy is from the cell's curvature along Q about that minimum, and its Huang–Rhys factor counts the phonons in its relaxation. A barrier on the curves is the least classical energy at which the two states meet, with the carrier at its band's edge. Tunnelling or a crossing off the line can make a real activation energy far lower, and a repulsive centre's field adds to it. Marcus's is (released − λ)²/4λ, for the mean relaxation energy λ, where the two are within twofold. A capture is inverted if it releases more than the final charge's relaxation energy. Light's energies are vertical ones, between the level and that band's edge. They're given where they lie in the gap and both charges keep the carrier on the defect, and don't show that it glows. A width is at half height, for a Gaussian. It takes one vibration along the line for all those in the cell, and so is narrower than they would give wherever soft and stiff ones both take part. A cross-section is for direct capture by many phonons alone, into one final structure, and is the coefficient over √(3kT/m), with the density-of-states mass. It leaves out capture through excited or hydrogen-like states, other vibrations, Auger capture and light, so a real one can be far larger. The carrier is taken to be in its band, though many oxides trap holes by themselves. A host's atom between the sites, with an empty site beside it, has sometimes just swung aside by about 1 Å, with its bonds whole. A small v is a vacancy.", "notes_with_values_in_HSE06_unless_they_name_another_method": ["Some of these results are doubtful; see the notes after them."], "band_gap_eV": {"HSE06": 8.11, "DD-r²SCAN": 10.15, "HISS": 9.45, "r²SCAN": 7.15}, "level_above_valence_band_eV": {"HSE06": 3.49, "DD-r²SCAN": 4.52, "HISS": 3.98, "r²SCAN": 2.79}, "distance_between_the_minima_u½Å": {"HSE06": 3.7, "DD-r²SCAN": 3.94, "HISS": 3.87, "r²SCAN": 3.72}, "longest_move_of_an_atom_Å": {"HSE06": 0.39, "DD-r²SCAN": 0.42, "HISS": 0.41, "r²SCAN": 0.4}, "part_of_each_relaxation_energy_from_ions_beyond_the_cell_eV": 0.39, "states": [{"charge": 0, "net_spin_μB": 1, "structure_in_HSE06": "One O lies between the sites, with 4 Al at 1.85 to 2.31 Å and 4 O at 1.89 to 2.39 Å. One Si lies on a 6-fold site of Al, with 6 O at 1.69 to 1.95 Å. Those two atoms are 3.71 Å apart. Of the host's other atoms, these have drawn apart: Al–O from 1.97 to 2.59 Å.", "relaxation_energy_eV": {"HSE06": 2.69, "DD-r²SCAN": 3.06, "HISS": 3.01, "r²SCAN": 2.35}, "phonon_energy_meV": {"HSE06": 41, "DD-r²SCAN": 42, "HISS": 42, "r²SCAN": 40}, "Huang_Rhys_factor": {"HSE06": 59.0, "DD-r²SCAN": 68.0, "HISS": 66.0, "r²SCAN": 52.0}}, {"charge": -1, "net_spin_μB": 0, "structure_in_HSE06": "One O lies between the sites, with 4 Al at 1.85 to 1.93 Å and 3 O at 2.16 to 2.28 Å. One O lies between the sites, with 4 Al at 1.86 to 1.97 Å and 3 O at 2.16 to 2.28 Å. One Si lies on a 6-fold site of Al, with 6 O at 1.69 to 1.99 Å. A 4-fold site of O is empty, 1.14 Å from the O, 1.09 Å from the O and 4.75 Å from the Si.", "relaxation_energy_eV": {"HSE06": 2.77, "DD-r²SCAN": 2.94, "HISS": 2.96, "r²SCAN": 2.58}, "phonon_energy_meV": {"HSE06": 50, "DD-r²SCAN": 51, "HISS": 51, "r²SCAN": 49}, "Huang_Rhys_factor": {"HSE06": 51.0, "DD-r²SCAN": 53.0, "HISS": 54.0, "r²SCAN": 48.0}}], "electron_capture": {"reaction": "Si_Al–O_i(0) + e⁻ → Si_Al–O_i(-1)", "centre": "neutral", "energy_released_eV": {"HSE06": 4.63, "DD-r²SCAN": 5.63, "HISS": 5.46, "r²SCAN": 4.36}, "Marcus's_barrier_eV": {"HSE06": 0.33, "DD-r²SCAN": 0.58, "HISS": 0.51, "r²SCAN": 0.36}, "emitted_light_eV": {"HSE06": 1.86, "DD-r²SCAN": 2.69, "HISS": 2.5, "r²SCAN": 1.78}, "its_width_at_0_K_eV": {"HSE06": 0.77, "DD-r²SCAN": 0.77, "HISS": 0.79, "r²SCAN": 0.74}, "absorbed_light_that_frees_the_carrier_eV": {"HSE06": 7.32, "DD-r²SCAN": 8.69, "HISS": 8.48, "r²SCAN": 6.71}, "doubts_on_the_cross_section": "With the coupling at Si_Al–O_i(0) instead, HSE06 gives 1.5e-20 cm².", "direct_multiphonon_cross_section_at_300_K_cm²": {"HSE06": 5.3e-19, "DD-r²SCAN": 1.7e-23, "HISS": 3.8e-22, "r²SCAN": 5.3e-19}, "its_range_among_the_hybrids_in_decades": 4.5, "in_HSE06": {"coupling_eV_per_u½Å": 0.041, "coupling_taken_at": "Si_Al–O_i(-1)", "Sommerfeld_factor_at_300_K": 1.0, "coefficient_at_300_K_cm³_per_s": 1e-11, "cross_section_cm²": {"150 K": 1.8e-19, "450 K": 2e-18}, "its_activation_energy_near_300_K_eV": 0.07}}, "hole_capture": {"reaction": "Si_Al–O_i(-1) + h⁺ → Si_Al–O_i(0)", "centre": "attractive", "energy_released_eV": {"HSE06": 3.49, "DD-r²SCAN": 4.52, "HISS": 3.98, "r²SCAN": 2.79}, "barrier_rests_on_an_extended_curve_in": "HSE06, DD-r²SCAN, HISS and r²SCAN", "barrier_on_the_curves_eV": {"r²SCAN": 0.01}, "Marcus's_barrier_eV": {"HSE06": 0.05, "DD-r²SCAN": 0.19, "HISS": 0.08, "r²SCAN": 0.01}, "emitted_light_eV": {"HSE06": 0.8, "DD-r²SCAN": 1.46, "HISS": 0.97, "r²SCAN": 0.44}, "its_width_at_0_K_eV": {"DD-r²SCAN": 0.78}, "absorbed_light_that_frees_the_carrier_eV": {"HSE06": 6.25, "DD-r²SCAN": 7.46, "HISS": 6.94, "r²SCAN": 5.37}, "doubts_on_the_cross_section": "With the coupling at Si_Al–O_i(-1) instead, HSE06 gives 7.1e-17 cm². A value over 2.0e-14 cm² passes what s-wave scattering allows at 300 K, so it only shows that the capture is very fast.", "direct_multiphonon_cross_section_at_300_K_cm²": {"HSE06": 3.1e-14, "DD-r²SCAN": 5.1e-16, "HISS": 1.9e-14, "r²SCAN": 3.1e-13}, "its_range_among_the_hybrids_in_decades": 1.8, "in_HSE06": {"coupling_eV_per_u½Å": 0.03, "coupling_taken_at": "Si_Al–O_i(0)", "Sommerfeld_factor_at_300_K": 15.0, "coefficient_at_300_K_cm³_per_s": 2.5e-07, "cross_section_cm²": {"150 K": 4.8e-14, "450 K": 2.9e-14}, "its_activation_energy_near_300_K_eV": -0.01}}, "agreement_between_methods": {"the_level_lies": {"in the gap's lower half": "HSE06, DD-r²SCAN, HISS and r²SCAN"}, "the_lower_barrier_on_the_curves_is": {"the hole's": "HSE06, DD-r²SCAN, HISS and r²SCAN"}, "the_electron's_capture_is": {"inverted": "HSE06, DD-r²SCAN, HISS and r²SCAN"}, "the_hole's_capture_is": {"inverted": "HSE06, DD-r²SCAN, HISS and r²SCAN"}, "range_of_λ_among_the_hybrids_as_percent_of_its_mean": 9}, "atoms_in_HSE06": {"orbital_that_takes_the_carrier": "By Löwdin's projections at x = 0.5 and one k-point, which can make like atoms differ, it has 42% on O6 (mostly p) and 39% on O1 (mostly p), and 1% on the half of the atoms that is furthest from the defect.", "bonds_and_near_distances_that_change_most_Å_from_0_to_-1": ["Al5–O6 2.734 → 1.969", "Al4–O1 2.314 → 1.932", "Al5–O13 1.987 → 2.355", "Al5–O14 1.992 → 2.345", "O1–O6 1.89 → 2.16", "O1–Al3 2.152 → 1.916", "Al3–O12 2.074 → 2.298"], "columns": "atom | place at x = 0, in Å from the defect's middle | move to x = 1, in Å | moments at x = 0 and 1, in μB | Bader charges likewise", "nearest_atoms": ["O1 | -0.82 1.01 1.33 | -0.10 0.21 -0.08 | 0.45 0.00 | -1.30 -1.71", "Si1 | 0.82 -1.01 -1.33 | -0.01 -0.01 -0.01 | 0.01 0.00 | 3.31 3.31", "O2 | 0.27 0.14 -0.22 | 0.02 -0.03 0.04 | 0.04 0.00 | -1.70 -1.73", "O3 | 1.52 -2.38 -2.10 | 0.01 -0.01 0.00 | 0.00 0.00 | -1.71 -1.72", "O4 | -0.73 -0.93 -2.14 | 0.02 -0.02 -0.01 | 0.00 0.00 | -1.70 -1.70", "O5 | 1.71 0.30 -2.15 | 0.00 0.00 0.01 | 0.00 0.00 | -1.71 -1.71", "Al1 | 0.81 1.73 0.83 | -0.01 0.00 -0.02 | 0.00 0.00 | 2.59 2.58", "Al2 | -1.53 0.43 2.96 | 0.03 0.07 -0.07 | 0.01 0.00 | 2.60 2.59", "O6 | -0.84 2.24 2.76 | -0.11 0.06 0.36 | 0.42 0.00 | -1.34 -1.71", "O7 | 0.10 -2.24 -0.02 | 0.01 -0.01 0.00 | 0.00 0.00 | -1.71 -1.71", "O8 | 2.27 -1.02 -0.02 | 0.02 -0.01 0.01 | 0.00 0.00 | -1.70 -1.70", "Al3 | -1.55 0.49 -0.63 | 0.04 0.07 0.18 | 0.01 0.00 | 2.59 2.59", "Al4 | -1.60 3.19 1.40 | 0.08 -0.14 0.12 | 0.00 0.00 | 2.59 2.59", "O9 | -2.45 2.00 -0.05 | -0.10 0.01 -0.09 | 0.00 0.00 | -1.72 -1.72", "O10 | -2.40 1.66 4.50 | -0.16 -0.08 0.09 | 0.01 0.00 | -1.72 -1.72", "O11 | 0.13 3.33 4.50 | 0.16 0.07 0.06 | 0.03 0.00 | -1.71 -1.73", "O12 | -3.00 0.39 -2.11 | -0.04 0.00 -0.05 | 0.00 0.00 | -1.72 -1.72", "Al5 | -1.58 3.15 5.23 | 0.10 -0.14 -0.35 | 0.00 0.00 | 2.59 2.59", "O13 | -3.04 3.17 6.58 | -0.04 0.00 0.03 | 0.00 0.00 | -1.73 -1.72", "O14 | -0.85 4.43 6.57 | 0.03 0.04 0.03 | 0.00 0.00 | -1.72 -1.72"]}, "curves_in_HSE06": {"columns": "x | Q in u½Å | the cell's energy in eV above its own minimum, of Si_Al–O_i(0) | of Si_Al–O_i(-1). Brackets mark a point that the curve leaves out, as one charge's electrons are changing their state there or before it, and a dash one that wasn't obtained.", "points": ["-0.88 | -3.25 | 2.623 | 7.777", "-0.66 | -2.45 | 1.420 | 6.106", "-0.45 | -1.66 | 0.618 | 4.674", "-0.23 | -0.86 | 0.159 | 3.459", "0.00 | 0.00 | 0.000 | 2.370", "0.25 | 0.92 | 0.165 | 1.431", "0.50 | 1.85 | 0.629 | 0.705", "0.75 | 2.77 | 1.354 | 0.203", "1.00 | 3.70 | 2.293 | 0.000", "1.22 | 4.50 | (2.892) | 0.223", "1.34 | 4.97 | – | 0.644", "1.48 | 5.47 | – | 1.460", "1.60 | 5.92 | – | 2.675"]}, "repeats": {"HSE06_in_80_sites_at_one_k_point": {"note": "An atom ended 0.4 Å from its start.", "level_above_valence_band_eV": 3.35, "distance_u½Å": 3.33, "relaxation_energies_eV": [2.54, 2.91], "barriers_eV": {"electron": 0.38, "hole": 0.12}, "sum_of_that_cell's_own_two_relaxation_energies_at_those_structures_eV": {"HSE06 in our DFT code": 4.406, "HSE06 in VASP 6.6.1, at 600 eV": 4.409}}}, "host_crystal": {"primitive_cell_Å": ["-4.7596 0.0000 0.0000", "2.3798 -4.1219 0.0000", "-2.3798 1.3740 4.3321"], "supercell_matrix": [[-2, -3, -1], [0, 2, -1], [3, 0, -1]], "nearest_image_Å": 12.7, "means_over_directions_in_r²SCAN": {"optical_permittivity": 3.1, "static_permittivity": 10.1, "mean_longitudinal_optical_phonon_meV": 108}, "masses_of_one_band_and_valley_in_HSE06": {"electron": {"density_of_states": 0.38, "harmonic_mean": 0.38}, "hole": {"density_of_states": 2.1, "harmonic_mean": 0.9}}}, "notes_on_the_results": {"notes_with_values_in_HSE06_unless_they_name_another_method": ["Si_Al–O_i(0) is never the lowest charge (a negative U), by at least 0.44 eV: +1 and -1 are equal at 3.93 eV from the valence band's edge.", "In r²SCAN the carrier changes its orbital on the defect between the minima. The curves keep to one orbital, so barriers beyond that change are less sure."]}, "run_times": ["HSE06 relaxation and search for lower electronic states in our DFT code, 3 runs (191 atoms): 17 to 26 s each on one H100.", "HSE06 in our DFT code: both charges' relaxations, the points of both curves, and the searches for lower electronic states, 2 runs (81 to 191 atoms): 65 to 130 s each on one H100.", "HSE06 relaxation of the perfect supercell, and band edges in the primitive cell, in our DFT code, 2 runs (80 to 190 atoms): 9 to 22 s each on one H200.", "HSE06 electron–phonon couplings with the band edges in our DFT code (191 atoms): 100 s on one H100.", "DD-r²SCAN in our DFT code: both charges' relaxations, the points of both curves, and the searches for lower electronic states (191 atoms): 187 s on one H100.", "DD-r²SCAN relaxation of the perfect supercell, and band edges in the primitive cell, in our DFT code (190 atoms): 14 s on one H200.", "HISS in our DFT code: both charges' relaxations, the points of both curves, and the searches for lower electronic states (191 atoms): 275 s on one H100.", "HISS relaxation of the perfect supercell, and band edges in the primitive cell, in our DFT code (190 atoms): 28 s on one H200.", "r²SCAN in our DFT code: both charges' relaxations, the points of both curves, and the searches for lower electronic states (191 atoms): 654 s on 32 vCPUs (Intel Xeon 6975P-C).", "r²SCAN relaxation of the perfect supercell, and band edges in the primitive cell, in our DFT code (190 atoms): 12 s on 32 vCPUs (AMD EPYC)."]}